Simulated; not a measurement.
{"formula": "CrCoNi2", "space_group": "I-4m2", "property": "Bader charges", "method": {"name": "r²SCAN, with Bader's analysis of the density", "program": "our DFT code", "known_error": "In our tests on over 100 crystals, our DFT code's and VASP's mean charges of an element differed by 0.01 e in the median, and by about 0.3 e at most, in perchlorates, where our DFT code's match a calculation with all the electrons."}, "notes": ["A Bader charge is not an oxidation state: in a salt it's usually smaller, and in an alloy it also counts how the atoms share the space.", "Our own script averages the atoms' charges, and gives any maximum of the density on a bond between two like atoms of a non-metal or metalloid to those atoms.", "Electrons between the atoms, as in an electride, count as an atom's unless the density has a maximum there.", "The remaining notes are on the crystal's structure and ground state.", "r²SCAN puts the magnetic metals Cr, Fe and Co too low in energy beside many of their compounds, so one that has been made can seem unstable, most of all where that element is among its competing phases.", "r²SCAN can give a metal moments that are too large, or that the real one lacks, and can choose the wrong order."], "structure": {"cell": {"a": 3.505, "c": 7.169}, "sites": [["Cr", "2a", 0, 0, 0], ["Co", "2c", 0, 0.5, 0.25], ["Ni", "2b", 0, 0, 0.5], ["Ni", "2d", 0, 0.5, 0.75]], "relaxed_in": "r²SCAN", "starting_structure": "a calculated one from the Alexandria database"}, "values": {"mean_charges_e": {"Cr": 0.8, "Co": -0.12, "Ni": -0.34}, "mean_basin_volumes_Å3": {"Cr": 9.8, "Co": 11.3, "Ni": 11.5}}, "ground_state": {"method": "r²SCAN", "program": "our DFT code", "energy_above_hull_meV_per_atom": 110, "magnetic_order": "ferrimagnetic"}, "run_times": {"this_property": ["Our DFT code, r²SCAN single point with Bader charges (4 atoms, 4,800 k-points, spin-polarised): 3.5 min on 4 vCPUs (AMD EPYC)."]}}